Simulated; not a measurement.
{"formula": "LiNiUS3", "space_group": "P2_1/m", "property": "electric field gradients and quadrupole couplings", "method": {"name": "r²SCAN", "program": "our DFT code", "known_error": "In our tests on 74 crystals, none a known magnet or with a U, 83 quadrupole couplings lay typically 10% from the measured ones, but small ones can be far off, and in four salts with nearly degenerate d orbitals Fe's Mössbauer splittings were mostly 1.6 to 3 times too large."}, "notes": ["The gradients are for atoms at rest. Vzz is the tensor's principal value of largest size. A coupling is the size of eQVzz/h, for the isotope's tabulated quadrupole moment Q (Stone, IAEA, INDC(NDS)-0833, 2021). A site's number counts its element's sites in the structure's order.", "Spin–orbit coupling is left out, which can move the gradients at and beside U. In our tests it moved some heavy elements' by next to nothing, and Bi's in Bi₂Se₃ by over half.", "The gradient at Ni is less sure than the known error says. In our repeats of gradients over 0.3 × 10²¹ V/m² that passed our other checks, our DFT code's and VASP's sizes differed by over a quarter at 17 of 48 sites of Ni and 12 of 44 of Ir, against 4% of all others.", "The gradients are those of the magnetic state, whose order, uneven filling of the orbitals or slight distortion can give a site a gradient or an asymmetry that the structure's symmetry forbids. Where it makes a site's atoms differ, the largest is given. An NQR line leaves out the hyperfine field of that order, which would split it.", "The remaining notes are on the crystal's structure and ground state.", "A partly filled 5f shell has several states in r²SCAN, and a calculation can end in one that is up to 0.1 eV per atom above the lowest, with another gap and another ranking of the magnetic orders.", "The ground state's moments on uranium are the spins alone, without the orbital moments that spin–orbit coupling brings. The real moments on uranium, and their order, may be quite different, or they may vanish.", "r²SCAN puts the filled 5f levels of uranium too high and the empty ones too low, which can close a gap, and then makes its magnetic order unreliable.", "Without a U, r²SCAN can turn an insulating sulfide or selenide with moments into a metal, as r²SCAN did GaV₄S₈ in our tests, though most such metals had no gap in HSE06 either.", "r²SCAN can give a metal moments that are too large, or that the real one lacks, and can choose the wrong order."], "caution": "Some of these results are doubtful; see the notes after them.", "values": {"sites": {"Li": {"Vzz_1e21_V_per_m2": -0.03}, "Ni": {"Vzz_1e21_V_per_m2": 7.13, "asymmetry": 0.65, "isotope": "61Ni", "quadrupole_coupling_size_MHz": 27.9, "highest_NQR_line_MHz": 14.9}, "U": {"Vzz_1e21_V_per_m2": null}, "S1": {"Vzz_1e21_V_per_m2": -1.3, "asymmetry": 0.04, "isotope": "33S", "quadrupole_coupling_size_MHz": 2.17, "highest_NQR_line_MHz": 1.09}, "S2": {"Vzz_1e21_V_per_m2": -3.09, "asymmetry": 0.38, "isotope": "33S", "quadrupole_coupling_size_MHz": 5.19, "highest_NQR_line_MHz": 2.65}, "S3": {"Vzz_1e21_V_per_m2": 4.17, "asymmetry": 0.04, "isotope": "33S", "quadrupole_coupling_size_MHz": 7.0, "highest_NQR_line_MHz": 3.5}}}, "structure": {"cell": {"a": 7.554, "b": 3.704, "c": 8.179, "beta": 102.17}, "sites": [["Li", "2e", 0.1477, 0.25, 0.146], ["Ni", "2e", 0.591, 0.25, 0.5867], ["U", "2e", 0.6801, 0.25, 0.2338], ["S", "2e", 0.0858, 0.25, 0.8333], ["S", "2e", 0.2857, 0.25, 0.4947], ["S", "2e", 0.5931, 0.25, 0.8642]], "relaxed_in": "r²SCAN", "starting_structure": "a calculated one from the Alexandria database"}, "ground_state": {"method": "r²SCAN", "program": "our DFT code", "energy_above_hull_meV_per_atom": 36, "magnetic_order": "ferrimagnetic", "kind_of_order_is_decided_in_this_method": false}, "notes_on_the_results": {"notes": ["In 10²¹ V/m², Vzz comes out as −23.1 (asymmetry 0.88) at U. That isn't given as a value, since the f shell may be partly filled, and this calculation can't be relied on for which of its orbitals are filled.", "At Ni, S1, S2 and S3, a coarser mesh of k-points may change the gradient by up to a quarter, or by 0.04 × 10²¹ V/m² where it is small.", "At Li the asymmetry comes out as 0.45, with Vzz at 22° to its shortest bond (to S), and 7Li's coupling and highest NQR line as 0.029 and 0.015 MHz. Only Vzz is given as a value, and it shows only that the gradient is near zero, since in a metal so small a one may be mostly the k-mesh's noise.", "Where the asymmetry is near 1, Vzz's sign and axis say little.", "The remaining notes are on the crystal's structure and ground state.", "The magnetic order is undecided, since the lowest states are too close to rank with confidence.", "Spin–orbit coupling takes the ground state's density of states at the Fermi level from 0.27 to 0.33 per eV per atom."]}, "run_times": {"this_property": ["Our DFT code, r²SCAN single point with electric field gradients, 2 runs (12 atoms, spin-polarised): 2.2 min (378 k-points) and 4.8 min (864 k-points) on 16 vCPUs (Intel Xeon)."]}}